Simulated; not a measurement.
{"formula": "CaIrAlSi2", "space_group": "I-4m2", "property": "Mössbauer parameters", "of": {"nucleus": "193Ir"}, "method": {"name": "r²SCAN", "program": "dft", "known_error": "These runs use's own PAW data, which differ from the ground state's."}, "notes": ["Spin–orbit coupling is left out, which can move the gradients at and beside Ir. In our tests it moved some heavy elements' by next to nothing, and Bi's in Bi₂Se₃ by over half."], "values": {"sites": {"Ir": {"isomer_shift_mm_per_s": 0.03, "quadrupole_splitting_mm_per_s": -0.9, "Vzz_1e21_V_per_m2": -5.82, "asymmetry": 0, "Vzz_axis": "along c"}}}, "structure": {"cell": {"a": 3.977, "c": 10.646}, "sites": [["Ca", "2a", 0, 0, 0], ["Ir", "2c", 0, 0.5, 0.25], ["Al", "2d", 0, 0.5, 0.75], ["Si", "4e", 0, 0, 0.3871]], "relaxed_in": "r²SCAN", "starting_structure": "a calculated one from the Alexandria database"}, "ground_state": {"method": "r²SCAN", "program": "dft", "energy_above_hull_meV_per_atom": 30, "magnetic_order": "none"}, "notes_on_the_results": {"notes": ["The parameters are for atoms at rest. Velocities are for the γ ray of 73 keV. The splitting has the sign of eQVzz, for the ground level's tabulated quadrupole moment Q of +751 mb (Stone, IAEA, INDC(NDS)-0833, 2021).", "By Löwdin's projections in the DFT code, Ir's d orbitals hold 8.19 electrons, and dxy + dx²−y² − (dxz + dyz)/2 − dz² is +0.11, with z along the axis of Vzz. These counts move charge from anions to cations, so they compare only between sites with like neighbours, and to about 0.03 electron. A positive imbalance makes Vzz more positive, but uneven p orbitals, which aren't counted, often outweigh it.", "The isomer shift is against Ir metal, from the density at the nucleus by a straight line that is fitted to the measured shifts of 7 sites. So few sites make the known error itself unsure, and five of them are complex ions, which we calculated in salts of our own choice."]}, "run_times": {"this_property": ["r²SCAN single point with electric field gradients (5 atoms, 5,400 k-points): 31 s on 4 vCPUs (Intel Xeon).", "r²SCAN single point with electric field gradients on a coarser k-mesh as a check (5 atoms, 2,304 k-points): 14 s on 4 vCPUs (Intel Xeon).", "r²SCAN single point (5 atoms, 1,125 k-points): 12 s on 4 vCPUs (AMD EPYC).", "Together these used 3.8 vCPU-minutes."]}}